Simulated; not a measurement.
{"formula": "Rb2MnCl5", "space_group": "I4mm", "property": "magnetic ordering temperature, exchange couplings and magnons", "method": {"name": "r²SCAN+U+rVV10 (U = 1.7 eV on Mn) fit to collinear orders' energies, with a classical Monte Carlo", "program": "The DFT code and UppASD 6.0.2", "known_error": "On oxides and fluorides with a U it was mostly too low, and came within a quarter of the measured ordering temperature for 7 of 9 in our first test but only 1 of 11 in a second, where it gave 0.1 to 2 times the measured one, and it was far too high for a ferromagnetic iodide."}, "notes": ["The couplings are from the energies of collinear orders, with the relaxed crystal held. 12 runs were made, in cells of up to 32 atoms. The k-meshes have 18 to 42 points.", "The Curie–Weiss temperature is much rougher than an ordering temperature, and can have the wrong sign where couplings compete.", "A coupling's neighbours are the number of such pairs that an atom of its first site has, on average.", "With the same couplings, quantum spins S would have mean-field and Curie–Weiss temperatures (S + 1)/S times as large as these classical ones.", "With a U the couplings and magnons may still be too strong. Classical spins order too low, which can hide that in the temperature.", "The remaining notes are on the crystal's structure and ground state.", "In our tests on five chlorides and bromides, the gap in r²SCAN with a U was up to 1.5 eV too narrow.", "r²SCAN+U+rVV10 can choose the wrong magnetic order, or give one to a crystal that really has none."], "structure": {"cell": {"a": 7.118, "c": 9.364}, "sites": [["Rb", "4b", 0, 0.5, 0], ["Mn", "2a", 0, 0, 0.2184], ["Cl", "2a", 0, 0, 0.9679], ["Cl", "8c", 0.226, 0.226, 0.2554]], "relaxed_in": "r²SCAN+U+rVV10 (U = 1.7 eV on Mn)", "starting_structure": "a calculated one from the Alexandria database"}, "values": {"curie_temperature_K": 48, "mean_field_temperature_K": 62, "curie_weiss_temperature_K": 62, "model_keeps_the_order": true, "magnon_bandwidth_meV": 16, "spin_wave_stiffness_meV_Å2": 61, "exchange_stiffness_pJ_per_m": 0.41, "mean_spins_with_what_they_induce_μB": {"Mn": 4.0}, "chief_couplings": [{"pair": "Mn–Mn", "distance_Å": 6.87, "neighbours": 8, "J_meV": 1.99}]}, "ground_state": {"method": "r²SCAN+U+rVV10", "program": "dft", "energy_above_hull_meV_per_atom": 34, "magnetic_order": "ferromagnetic"}, "notes_on_the_results": {"notes": ["They are fitted to E = −Σ J e·e over pairs of unit vectors, so a positive J favours parallel spins. There are 3 couplings, out to 9.4 Å, which take in those of longer bonds. Of the couplings, 2 are too small to tell from none, and taken as none. The fit misses the energies by 0.09 meV per spin, where those energies span 16 meV per spin.", "All of one atom's couplings add up to: Mn +15.9 meV.", "In the model this order is stable against every small turn, so no spiral, canting or other order lies lower.", "The magnons are from linear spin-wave theory without anisotropy. Their stiffness is the geometric mean of three principal values that run from 50 to 87 meV Å²."]}, "run_times": {"this_property": ["r²SCAN+U+rVV10 single point, 10 runs (spin-polarised): from 12 s (16 atoms, 42 k-points) to 32 s (32 atoms, 18 k-points) on 16 vCPUs (Intel Xeon), summing to 3.1 min.", "r²SCAN+U+rVV10 single point, 2 runs (16 atoms, 36 k-points, spin-polarised): 29 to 40 s each on 4 vCPUs (Intel Xeon).", "UppASD, classical Heisenberg Monte Carlo temperature scan with the model's ground state and spin waves (1 spin and 4 couplings per cell, supercells of some thousands of spins): 18 s on 16 vCPUs (Intel Xeon).", "Together these used 59 vCPU-minutes."]}}